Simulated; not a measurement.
{"formula": "CuAl2O4", "space_group": "Fd-3m", "property": "relaxed structure and ground state", "method": {"name": "PBEsol", "program": "dft", "in_general": "The crystal is relaxed with density functional theory in a plane-wave PAW code, using PBEsol, a GGA functional, with spin. DFT starts from a learned potential's guess (PET-MAD or PET-OMat) where that lies near the starting structure, and from the starting structure too where the guess goes far. A few collinear magnetic orders are tried wherever a moment survives, and the relaxation keeps the starting symmetry unless such an order lowers it. All this is at 0 K, for perfectly ordered crystals, without zero-point energy, spin–orbit coupling, a Hubbard U or long-range dispersion forces.", "caveats": ["The ground state's runs didn't search the filling of the open d or f shell, so a state of lower energy, perhaps with a gap, may have been missed.", "It is calculated as a normal spinel, with all the Cu on the tetrahedral sites. Real samples are partly inverted."]}, "values": {"volume_Å3_per_atom": 9.42, "density_g_per_cm3": 4.57, "formation_energy_eV_per_atom": -2.311, "band_gap_eV": 0.0, "magnetic_order": "ferromagnetic", "net_spin_moment_μB_per_formula_unit": 1.0, "largest_atomic_spin_moment_μB": 0.62}, "structure": {"origin_choice": 2, "cell": {"a": 8.079}, "sites": [["Cu", "8a", 0.125, 0.125, 0.125], ["Al", "16d", 0.5, 0.5, 0.5], ["O", "32e", 0.2641, 0.2641, 0.2641]], "relaxed_in": "PBEsol", "starting_structure": "a calculated one from the Materials Project", "before_relaxation": {"space_group": "Fd-3m", "origin_choice": 2, "cell": {"a": 8.062}, "sites": [["Cu", "8a", 0.125, 0.125, 0.125], ["Al", "16d", 0.5, 0.5, 0.5], ["O", "32e", 0.2645, 0.2645, 0.2645]]}}, "notes_on_the_results": {"notes": ["Relaxed CuAl₂O₄: space group Fd-3m, 14 atoms in the primitive cell, 9.42 Å³ per atom, 4.57 g/cm³", "Neighbours: Cu has 4 O at 1.95 Å [CuO₄ tetrahedron]. Al has 6 O at 1.91 Å [AlO₆ octahedron, angles 83 to 97°]. O has 3 Al at 1.91 Å and 1 Cu at 1.95 Å. The shortest Al–Al distance is 2.86 Å, Cu–Al 3.35 Å and Cu–Cu 3.50 Å.", "Formation energy: −2.311 eV per atom, from fcc Cu (space group Fm-3m), fcc Al (space group Fm-3m) and O₂ molecules.", "Magnetism: ferromagnetic, with a net moment of 1.00 μB per formula unit (μ₀M = 0.177 T). The moments within atomic spheres, whose radii are about 0.4 of each atom's shortest bond and so grow with it, are Cu 0.62, O 0.08 μB.", "This is the lowest state found from 15 collinear starts. On the structure relaxed from parallel spins, rougher runs with fewer k-points give the states these energies in meV per Cu, by the share of Cu–Cu pairs that are opposed: parallel, 0; all at 3.50 Å and all at 6.70 Å, +17.4; 1/4 at 3.50 Å and 7/12 at 6.70 Å, +25; 1/4 at 3.50 Å and 3/4 at 6.70 Å, +30. With the full k-points, and relaxed only where that promised a gain, the best other state lies 19.7 meV per Cu higher. The list leaves out further states, from +40 up.", "Band gap (PBEsol): none, so it is a metal. The density of states at the Fermi level, averaged over about 0.1 eV, is 0.69 per eV per atom. Its spin polarisation is 100%, in favour of the minority spin. It is a half-metal: the majority spin has a gap of 3.57 eV, with the Fermi level 0.19 eV above the gap's lower edge."]}, "run_times": {"this_calculation": ["PBEsol single point, 19 runs: from 3 s (14 atoms, 5×5×5 k-mesh, light settings) to 38 s (28 atoms, 108 k-points, spin-polarised, light settings) on 4 vCPUs, summing to 3.3 min.", "PBEsol single point (56 atoms, 64 k-points, spin-polarised, light settings): 13 s on 16 vCPUs (AMD EPYC).", "PBEsol relaxation (14 atoms, 7×7×7 k-mesh, spin-polarised, 4 steps): 16 s on 16 vCPUs (AMD EPYC).", "PBEsol single point with band energies (14 atoms, 9×9×9 k-mesh, bands at 72 k-points, spin-polarised): 9 s on 16 vCPUs (AMD EPYC).", "PBEsol single point with band energies (14 atoms, 9×9×9 k-mesh, bands at 9 k-points, spin-polarised): 19 s on 4 vCPUs (Intel Xeon).", "Together these used 25 vCPU-minutes."]}}